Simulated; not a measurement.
{"formula": "Sc2W3O12", "space_group": "Pbcn", "property": "orbital make-up of the electronic states", "method": {"name": "r²SCAN, with Löwdin's projections of the states", "program": "our DFT code", "known_error": "In our tests on 61 crystals, our DFT code and VASP agreed within 0.05 eV on a centre and 1 point on a share nine times in ten, but another choice of orbitals often changes a share by 10 to 60% of itself, and typically moves a centre by 0.1 eV, or by 0.3 for an early metal's d and 0.7 for a metal's p."}, "notes": ["Our DFT code projects the states on free atoms' orbitals, made orthogonal by Löwdin's method, and our own script averages over energy, so counts and shares are approximate.", "A shell's centre is the mean energy of the middle 80% of its filled states, over all its element's atoms, and its marks are the means around their 10% and 90% points. Its count includes its share of the bonds, so a formally empty shell has one too.", "What a shell has below the lowest energy that is counted, as in the 2s bands of N, O and F, is left out, so its count can be short.", "Energies are from the valence-band top, and states are counted down to −12 eV. A shell may have gaps between its marks, so its centre is a mean and needn't be a level. Weight in a distant band can pull a mark far out, and the centre too.", "The shares of the highest filled and the lowest empty state are means over any states that are degenerate with them. Those within 0.3 eV can differ, since a flatter band nearby can outweigh that state.", "The rest of the states lies in shells that aren't named, such as most elements' outer s, or in no orbital, as between the atoms. Most metals' empty p shells aren't projected on, so their neighbours' counts and shares take in part of that weight.", "The d shell of Sc is wide enough to take in part of the neighbours' states, so its weight in the filled states can be too high.", "These states are calculated without spin–orbit coupling, which would split W 5d.", "The remaining notes are on the crystal's structure and ground state.", "In a wide-gap oxide of Ti, V, Nb, Ta, Mo or W, the gap in r²SCAN is typically 0 to 15% below the measured edge of absorption, by our tests."], "values": {"filled_shells": {"Sc 3d": {"electrons_per_atom": 1.1, "centre_eV": -2.65, "lower_mark_eV": -4.0, "upper_mark_eV": -0.9}, "W 5d": {"electrons_per_atom": 3.1, "centre_eV": -3.41, "lower_mark_eV": -4.1, "upper_mark_eV": -2.6}, "O 2p": {"electrons_per_atom": 4.8, "centre_eV": -1.87, "lower_mark_eV": -3.8, "upper_mark_eV": -0.3}}, "shares_within_0.3_eV_of_the_valence_band_top_percent": {"O 2p": 98, "the rest": 1}, "shares_within_0.3_eV_of_the_conduction_band_bottom_percent": {"W 5d": 42, "Sc 3d": 41, "O 2p": 15, "the rest": 2}, "shares_of_the_highest_filled_state_percent": {"O 2p": 99, "the rest": 1}, "shares_of_the_lowest_empty_state_percent": {"Sc 3d": 45, "W 5d": 42, "O 2p": 11, "the rest": 2}}, "structure": {"cell": {"a": 13.364, "b": 9.622, "c": 9.718}, "sites": [["Sc", "8d", 0.1189, 0.2493, 0.0342], ["W", "4c", 0, 0.9756, 0.25], ["W", "8d", 0.1444, 0.3959, 0.3808], ["O", "8d", 0.0275, 0.3215, 0.4246], ["O", "8d", 0.0603, 0.13, 0.8743], ["O", "8d", 0.0905, 0.0828, 0.1691], ["O", "8d", 0.1397, 0.4219, 0.9081], ["O", "8d", 0.1692, 0.3634, 0.2044], ["O", "8d", 0.2393, 0.3213, 0.4852]], "relaxed_in": "r²SCAN", "starting_structure": "a calculated one from the Open Quantum Materials Database"}, "ground_state": {"method": "r²SCAN", "program": "our DFT code", "energy_above_hull_meV_per_atom": 0, "magnetic_order": "none"}, "run_times": {"this_property": ["Our DFT code, r²SCAN single point with density of states (68 atoms, 3×3×3 k-mesh, 180-point k-mesh for the density of states): 5.3 min on 16 vCPUs (AMD EPYC)."]}}